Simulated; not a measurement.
{"material": "amorphous SiO₂/largely crystalline HfO₂ with an oxide layer of 75% Ba and 25% V", "family": "dipole layers between amorphous silica and largely crystalline hafnia", "design": {"dopant": "V", "codopant": "Ba", "share": 75}, "added_cations_1e14_per_cm2": {"Ba": 5.44, "V": 1.81}, "method": "Learned potentials made this structure. NEP89 quenched the two films, and PET-MAD relaxed them, and then, with every mass set to 25 u, melted the middle of the stack at 5000 K, held it at 3200 K for 4.5 ps, cooled it to 1400 K in 9 ps and then to 100 K, and relaxed it. r²SCAN at 500 eV (PAW, Γ point, dipole correction) then relaxed it for up to 12 steps, towards 0.12 eV/Å. Atoms tagged 0 stayed where the potentials put them, and those tagged 2 moved as one body. The undoped stacks' and crystalline oxides' values were calculated beforehand in the DFT code, with the same PAW files. A threshold shift is the vacuum step of a blank, which is the same stack with a layer of HfO₂, less this stack's.", "check_against_measurements": "This method missed its check: for six elements, differences between mean shifts were 0.32 V off, where 0.25 was allowed and predicting no change gives 0.44. That supports a large change's direction, and not its size. The other quantities are unchecked. No measured shift was compared for Ba. No measured shift was compared for V.", "limits": "There is no silicon channel, gate metal or fixed charge, and the layer was put at the interface by hand. The potentials have no explicit long-range electrostatics. PET-MAD's energies favour large dipoles more than r²SCAN's do, so it probably exaggerates differences between layers. The slab's free faces can set its gap. The melt's height is fixed by an assumed volume for each oxide, which the added thickness mostly repeats.", "note": "This is one small glass. Its step scatters from glass to glass by 0.6 to 1.2 V, depending on the layer, so only the mean of many is a prediction. A state's shares are as the DFT code divides it among the atoms, and another division would give other shares.", "zero_of_the_shifts": "The blank only adds HfO₂ to HfO₂, which should shift nothing, yet its vacuum step lies 0.26 ± 0.05 V from that of the stack with no layer, for an unknown cause. So the zero of these shifts is unsure by about that much, and those from the blank were mostly more negative than the measured ones.", "threshold_shift_of_all_cells_V": {"mean": -1.229, "standard_error": 0.091, "cells": 128, "mean_from_the_stack_with_no_layer": -0.965}, "r2SCAN": {"vacuum_step_hafnia_less_silica_eV": -0.123, "slab_gap_eV": 1.681, "highest_filled_state_shares": {"O": 0.93, "Si": 0.0, "Hf": 0.04, "V": 0.0, "Ba": 0.02}, "lowest_empty_state_shares": {"O": 0.25, "Si": 0.01, "Hf": 0.01, "V": 0.72, "Ba": 0.0}, "threshold_shift_V": -1.495, "largest_force_left_eV_per_angstrom": 0.123, "dopants": {"Ba": {"effective_coordination_number": 5.94, "oxygen_bond_angstrom": 2.735, "share_of_its_oxygens_on_Si": 0.61, "share_of_its_oxygens_on_Hf": 0.35}, "V": {"effective_coordination_number": 4.07, "oxygen_bond_angstrom": 1.743, "share_of_its_oxygens_on_Si": 0.33, "share_of_its_oxygens_on_Hf": 0.56}}, "Si_O_Si_bridges": 44, "oxygens_on_one_Si": 9, "O_O_bonds": 0}, "structure_from_the_learned_potentials": {"cell_angstrom": [10.5, 10.5, 30.0], "elements": "O O O O O O Si Si O Si Si O Si Si O O O Si O O O O O Si O Si O O O O O O Si O O Si Si Si O Si O O O O Si O O O Si O O Si Si Si O Si O O O Si O Si O O O Si O O O Si O O O Hf O Hf O O Hf O O O O O Hf Hf O O O O O O Hf O Hf O O O O Hf O O O O O O Hf Hf Hf Hf O O Hf O O O Hf Hf O O O Hf O O O Hf Hf Hf O Hf O O O Hf Hf O O Hf O O O O O Hf O O V Ba O Ba O Ba Ba O Ba O O O Ba V O O O", "tags": "0100101101011100000011111000011001011101100101010000111000100011111111112112211222121222121121121111222111121211222221222121222221211211121121111111111111111111111", "positions_angstrom": [[6.141, 8.973, 7.59], [9.589, 3.969, 10.92], [9.391, 1.949, 9.35], [10.166, 5.298, 6.544], [0.733, 7.753, 10.191], [6.963, 2.756, 8.702], [8.355, 3.336, 9.648], [10.412, 8.222, 13.999], [1.742, 6.793, 5.772], [3.799, 9.123, 10.925], [8.683, 5.002, 7.15], [8.792, 0.189, 11.33], [6.114, 6.326, 12.773], [0.155, 2.127, 13.61], [5.403, 3.307, 6.744], [3.148, 7.397, 7.948], [1.824, 9.548, 8.273], [3.17, 6.574, 6.544], [3.683, 3.306, 8.722], [4.172, 9.455, 9.339], [4.493, 4.247, 10.94], [7.087, 5.172, 13.235], [9.029, 1.697, 13.417], [3.313, 3.285, 10.307], [5.096, 9.372, 11.867], [0.199, 6.823, 6.294], [8.494, 9.266, 6.866], [4.538, 7.1, 5.815], [6.724, 8.22, 5.294], [3.474, 1.933, 11.168], [0.978, 5.807, 11.692], [7.877, 6.436, 6.928], [0.592, 8.653, 8.86], [1.776, 3.696, 10.589], [10.077, 9.801, 9.343], [9.034, 0.427, 9.766], [1.569, 7.332, 11.546], [5.769, 4.985, 10.208], [7.638, 0.006, 9.104], [5.99, 9.217, 13.213], [1.054, 1.282, 12.54], [3.407, 5.007, 6.795], [8.854, 4.558, 8.723], [0.43, 8.368, 15.48], [5.357, 8.448, 6.233], [6.788, 7.815, 13.02], [4.016, 9.436, 6.575], [0.389, 3.672, 13.078], [8.147, 7.855, 6.084], [7.968, 3.675, 6.464], [6.979, 1.038, 6.757], [7.304, 10.127, 7.577], [2.659, 1.008, 12.308], [4.006, 5.524, 14.695], [3.452, 1.231, 13.663], [4.506, 4.257, 7.711], [0.11, 7.644, 7.696], [5.345, 5.358, 8.624], [7.04, 10.495, 13.252], [3.329, 9.028, 8.023], [9.567, 7.525, 5.316], [6.842, 2.643, 7.092], [7.137, 4.143, 10.586], [9.499, 9.584, 13.643], [3.127, 7.626, 11.142], [8.638, 0.187, 12.907], [2.45, 5.474, 14.654], [2.656, 10.101, 11.494], [5.241, 9.213, 14.636], [0.562, 4.221, 11.53], [9.508, 6.929, 13.673], [1.099, 8.182, 12.817], [10.427, 3.622, 24.704], [3.472, 9.398, 19.306], [8.808, 0.167, 18.961], [10.425, 10.312, 23.178], [5.176, 9.194, 22.891], [6.932, 7.845, 20.791], [5.177, 6.781, 20.546], [5.175, 6.472, 22.692], [5.176, 3.942, 22.882], [6.924, 3.622, 24.701], [3.514, 5.348, 21.017], [8.675, 9.197, 22.886], [5.205, 1.533, 20.612], [6.925, 5.06, 23.172], [10.428, 6.428, 24.643], [10.423, 1.178, 24.655], [6.812, 5.316, 20.969], [1.674, 9.192, 22.887], [8.625, 5.369, 19.116], [5.139, 5.533, 18.79], [1.675, 7.72, 24.275], [3.395, 0.059, 20.999], [3.35, 4.019, 19.449], [8.676, 3.947, 22.889], [8.743, 8.188, 19.045], [10.429, 5.37, 20.984], [10.457, 4.521, 17.185], [6.926, 9.315, 19.321], [5.183, 1.221, 22.694], [8.675, 6.474, 22.689], [3.422, 8.868, 24.706], [7.019, 2.604, 20.812], [3.426, 7.881, 20.764], [1.651, 8.164, 18.97], [7.006, 4.049, 19.328], [1.675, 2.473, 24.28], [8.704, 6.739, 20.566], [5.175, 7.721, 24.278], [1.736, 5.409, 19.131], [10.456, 7.894, 20.884], [10.428, 5.058, 23.172], [3.426, 6.425, 24.647], [1.68, 6.469, 22.689], [10.424, 8.869, 24.702], [3.425, 10.306, 23.177], [10.455, 9.315, 19.456], [6.925, 6.428, 24.646], [6.926, 8.87, 24.704], [8.676, 1.227, 22.694], [1.639, 1.493, 20.536], [1.677, 3.94, 22.885], [5.185, 8.198, 19.035], [3.427, 3.619, 24.702], [3.426, 5.058, 23.172], [8.675, 7.724, 24.274], [5.177, 2.474, 24.276], [3.428, 1.177, 24.647], [8.714, 1.496, 20.534], [1.672, 1.22, 22.697], [7.006, 0.056, 20.99], [1.729, 2.864, 18.946], [6.926, 10.312, 23.179], [10.423, 4.162, 19.09], [10.427, 0.072, 21.041], [5.178, 3.027, 19.203], [8.676, 2.474, 24.281], [3.839, 9.802, 17.079], [10.404, 2.602, 20.666], [6.93, 1.18, 24.654], [1.631, 0.15, 19.001], [3.374, 2.572, 20.882], [1.678, 6.763, 20.601], [6.001, 6.351, 11.084], [5.208, 0.203, 19.15], [5.335, 10.022, 16.26], [9.098, 4.984, 15.108], [4.584, 6.339, 16.11], [1.671, 6.61, 16.744], [6.759, 9.607, 17.139], [8.786, 6.554, 11.231], [5.652, 2.603, 13.288], [5.562, 1.129, 15.897], [2.646, 1.802, 16.301], [0.347, 1.998, 15.176], [3.619, 4.057, 17.334], [6.65, 4.228, 17.1], [8.514, 1.267, 16.677], [5.071, 4.919, 17.051], [4.633, 6.289, 13.395], [8.611, 2.825, 18.826], [4.81, 4.15, 15.056]]}, "structure_after_r2SCAN": {"cell_angstrom": [10.5, 10.5, 30.0], "elements": "O O O O O O Si Si O Si Si O Si Si O O O Si O O O O O Si O Si O O O O O O Si O O Si Si Si O Si O O O O Si O O O Si O O Si Si Si O Si O O O Si O Si O O O Si O O O Si O O O Hf O Hf O O Hf O O O O O Hf Hf O O O O O O Hf O Hf O O O O Hf O O O O O O Hf Hf Hf Hf O O Hf O O O Hf Hf O O O Hf O O O Hf Hf Hf O Hf O O O Hf Hf O O Hf O O O O O Hf O O V Ba O Ba O Ba Ba O Ba O O O Ba V O O O", "tags": "0100101101011100000011111000011001011101100101010000111000100011111111112112211222121222121121121111222111121211222221222121222221211211121121111111111111111111111", "positions_angstrom": [[6.141, 8.973, 7.59], [9.601, 3.944, 10.899], [9.391, 1.949, 9.35], [10.166, 5.298, 6.544], [0.778, 7.791, 10.2], [6.963, 2.756, 8.702], [8.374, 3.328, 9.664], [10.355, 8.139, 13.788], [1.742, 6.793, 5.772], [3.829, 9.124, 10.925], [8.683, 5.002, 7.15], [8.824, 0.228, 11.317], [6.234, 6.374, 12.679], [0.231, 2.169, 13.599], [5.403, 3.307, 6.744], [3.148, 7.397, 7.948], [1.824, 9.548, 8.273], [3.17, 6.574, 6.544], [3.683, 3.306, 8.722], [4.172, 9.455, 9.339], [4.49, 4.265, 10.932], [7.155, 5.21, 13.191], [9.107, 1.719, 13.409], [3.314, 3.285, 10.305], [5.169, 9.407, 11.791], [0.199, 6.823, 6.294], [8.494, 9.266, 6.866], [4.538, 7.1, 5.815], [6.724, 8.22, 5.294], [3.513, 1.91, 11.101], [1.019, 5.801, 11.605], [7.877, 6.436, 6.928], [0.592, 8.653, 8.86], [1.776, 3.669, 10.574], [10.077, 9.801, 9.343], [9.043, 0.432, 9.76], [1.625, 7.312, 11.541], [5.776, 4.974, 10.2], [7.638, 0.006, 9.104], [6.073, 9.249, 13.127], [1.122, 1.321, 12.514], [3.407, 5.007, 6.795], [8.854, 4.558, 8.723], [0.028, 7.91, 15.352], [5.357, 8.448, 6.233], [6.884, 7.867, 12.921], [4.016, 9.436, 6.575], [0.449, 3.697, 13.063], [8.147, 7.855, 6.084], [7.968, 3.675, 6.464], [6.979, 1.038, 6.757], [7.304, 10.127, 7.577], [2.719, 1.026, 12.283], [4.144, 5.567, 14.508], [3.556, 1.279, 13.601], [4.506, 4.257, 7.711], [0.11, 7.644, 7.696], [5.345, 5.358, 8.624], [7.135, 10.509, 13.214], [3.329, 9.028, 8.023], [9.567, 7.525, 5.316], [6.842, 2.643, 7.092], [7.129, 4.102, 10.586], [9.657, 9.636, 13.59], [3.174, 7.623, 11.111], [8.731, 0.215, 12.896], [2.595, 5.483, 14.452], [2.693, 10.092, 11.515], [5.302, 9.254, 14.534], [0.573, 4.223, 11.526], [9.439, 6.998, 13.167], [1.239, 8.136, 12.867], [10.629, 3.801, 24.435], [3.654, 9.552, 19.054], [8.983, 0.34, 18.697], [10.628, 10.491, 22.91], [5.378, 9.373, 22.623], [7.131, 8.027, 20.532], [5.372, 6.958, 20.293], [5.377, 6.651, 22.424], [5.378, 4.121, 22.614], [7.126, 3.802, 24.433], [3.72, 5.531, 20.757], [8.878, 9.376, 22.617], [5.4, 1.692, 20.347], [7.128, 5.24, 22.904], [10.63, 6.607, 24.375], [10.626, 1.358, 24.387], [7.014, 5.502, 20.71], [1.877, 9.371, 22.618], [8.784, 5.568, 18.816], [5.34, 5.699, 18.524], [1.877, 7.899, 24.007], [3.606, 0.238, 20.722], [3.53, 4.179, 19.23], [8.879, 4.126, 22.621], [8.932, 8.346, 18.76], [10.608, 5.55, 20.697], [10.602, 4.696, 16.941], [7.129, 9.482, 19.069], [5.386, 1.4, 22.426], [8.878, 6.654, 22.421], [3.625, 9.047, 24.437], [7.209, 2.779, 20.567], [3.615, 8.054, 20.509], [1.845, 8.325, 18.701], [7.195, 4.215, 19.106], [1.878, 2.652, 24.012], [8.891, 6.914, 20.295], [5.377, 7.9, 24.01], [1.935, 5.57, 18.883], [10.644, 8.075, 20.606], [10.63, 5.238, 22.904], [3.628, 6.605, 24.379], [1.882, 6.648, 22.421], [10.626, 9.048, 24.434], [3.628, 10.485, 22.909], [10.64, 9.483, 19.183], [7.127, 6.608, 24.378], [7.128, 9.049, 24.436], [8.879, 1.406, 22.426], [1.826, 1.655, 20.279], [1.88, 4.119, 22.617], [5.379, 8.359, 18.78], [3.629, 3.799, 24.434], [3.629, 5.237, 22.904], [8.877, 7.904, 24.006], [5.379, 2.654, 24.008], [3.63, 1.357, 24.378], [8.909, 1.664, 20.284], [1.874, 1.399, 22.429], [7.196, 0.237, 20.724], [1.908, 3.03, 18.7], [7.128, 10.492, 22.911], [10.611, 4.324, 18.842], [10.624, 0.243, 20.766], [5.366, 3.199, 18.952], [8.878, 2.653, 24.012], [3.968, 9.936, 16.881], [10.601, 2.773, 20.422], [7.132, 1.359, 24.386], [1.824, 0.32, 18.732], [3.564, 2.74, 20.638], [1.867, 6.943, 20.337], [6.076, 6.363, 10.995], [5.42, 0.38, 18.86], [5.482, 10.146, 16.092], [8.813, 5.815, 15.462], [4.759, 6.421, 15.889], [1.884, 6.689, 16.514], [6.94, 9.711, 16.886], [8.802, 6.545, 10.892], [5.808, 2.642, 13.157], [5.717, 1.243, 15.682], [2.802, 1.933, 16.161], [0.472, 1.928, 15.141], [3.762, 4.201, 17.126], [6.844, 4.33, 16.88], [8.59, 1.57, 16.456], [5.239, 5.004, 16.834], [4.73, 6.376, 13.232], [8.811, 3.012, 18.606], [4.966, 4.215, 14.9]]}, "run_times": ["melt and quench of 2 cells with the learned potential PET-MAD, 64 runs (163 atoms): 2,195 to 5,053 s each on 4 vCPUs (AMD EPYC, Intel Xeon).", "r²SCAN relaxation, 128 runs (163 atoms): 127 to 901 s each on 16 vCPUs (AMD EPYC, Intel Xeon).", "HSE06 single point, 4 runs (163 atoms): 440 to 866 s each on 16 vCPUs (AMD EPYC, Intel Xeon)."]}